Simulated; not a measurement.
{"formula": "Cs6HgBr5", "space_group": "C2/m", "property": "band gap", "method": {"name": "HSE06, without phonons or spin–orbit coupling, but for the values that name the coupling", "program": "dft", "known_error": "We have no test on such magnets, and in our tests on 44 magnetic insulators of 3d metals HSE06 missed the measured gap by 0.7 eV on average."}, "notes": ["Whether the gap is direct is judged in the zone of the magnetic cell, which is twice as large as the crystal's primitive cell and folds its bands.", "That is with the moments along c, and is only an estimate, since a magnet's band edges may be other states in the two methods.", "The remaining notes are on the crystal's structure and ground state.", "r²SCAN+rVV10 can choose the wrong magnetic order, or give one to a crystal that really has none."], "values": {"band_gap_eV": 0.65, "gap_type": "indirect, but nearly direct", "least_direct_gap_eV": 0.66, "band_gap_with_spin_orbit_eV": 0.71, "sizes_of_the_largest_moments_within_atomic_spheres_μB": {"Hg": 0.25}}, "structure": {"cell": {"a": 9.281, "b": 15.047, "c": 8.763, "beta": 108}, "sites": [["Cs", "4i", 0.2708, 0, 0.7558], ["Cs", "8j", 0.2358, 0.3277, 0.7377], ["Hg", "2a", 0, 0, 0], ["Br", "2d", 0, 0.5, 0.5], ["Br", "4g", 0, 0.3219, 0], ["Br", "4h", 0, 0.1558, 0.5]], "relaxed_in": "r²SCAN+rVV10", "starting_structure": "a calculated one from the Alexandria database"}, "ground_state": {"method": "r²SCAN+rVV10", "program": "dft", "energy_above_hull_meV_per_atom": 111, "band_gap_eV": 0.33, "band_gap_with_spin_orbit_eV": 0.39, "magnetic_order": "antiferromagnetic"}, "notes_on_the_results": {"notes": ["The gap with spin–orbit coupling is HSE06's, plus the 0.06 eV that the coupling adds to the gap in r²SCAN+rVV10 on this structure.", "The coupling changes the ground state's gap by at most a third, and on average narrows its direct gaps by under a third of the least one, so the bands are taken not to be inverted by it."]}, "run_times": {"this_property": ["HSE06 single point with band energies (24 atoms, 4 k-points, bands at 4 k-points, spin-polarised): 43 s on 32 vCPUs (Intel Xeon)."]}}